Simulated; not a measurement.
{"formula": "BaTl4", "space_group": "C2/m", "property": "optical response and colour of a metal", "method": {"name": "r²SCAN", "program": "dft", "known_error": "In our tests on 21 metals, its reflectance near 633 nm missed the measured one by 4 percentage points in the median, but by 19 to 28 in copper, TiN and AuAl₂, and in an earlier test by 38 in VN."}, "notes": ["The spectrum is that of independent particles, without local fields or spin–orbit coupling. The free electrons' damping isn't calculated, but taken as 0.1 eV. The transitions between bands are smeared by 0.1 eV, and their lifetimes, which would smooth peaks and dips, are left out.", "A reflectance is a flat surface's at normal incidence, and the colour is that of its mirror reflection in daylight. They and ε are means over polarisations. The film is free-standing and has that mean ε, and the sunlight is AM1.5G. The sphere is far smaller than the wavelength, and a value for a range is a mean over photon energy.", "The lowest plasmon is taken as the first energy at which ε₁ rises through zero with an ε₂ under 2, or under 5 if that zero is sharp. The strongest peak of energy loss can lie far higher. Over 8 eV ε₁ often grazes zero, so the plasmon can be many eV wide, and another zero could have counted. Its energy hasn't been tested against measurement."], "caution": "The crystal's structure or ground state is in some doubt; see the notes after the results.", "structure": {"cell": {"a": 12.566, "b": 5.415, "c": 10.564, "beta": 115.9}, "sites": [["Ba", "4i", 0.1802, 0, 0.2107], ["Tl", "4i", 0.1277, 0, 0.822], ["Tl", "4i", 0.1535, 0, 0.5413], ["Tl", "4i", 0.4046, 0, 0.0522], ["Tl", "4i", 0.4484, 0, 0.6151]], "relaxed_in": "r²SCAN", "starting_structure": "a measured one from the Crystallography Open Database"}, "values": {"unscreened_plasma_energy_of_free_electrons_eV": 3.3, "least_unscreened_plasma_energy_over_polarisations_eV": 2.75, "polarisation_of_plasmon_and_onset": "in the direction in which the crystal conducts best", "lowest_plasmon_eV": 9.47, "interband_onset_eV": null, "reflectance_percent": {"450 nm": 66, "550 nm": 64, "633 nm": 65, "650 nm": 65}, "permittivity_at_633_nm": {"ε1": -9.5, "ε2": 24}, "interband_ε2": {"0.5 eV": 85, "0.75 eV": 68, "1 eV": 46, "1.25 eV": 37, "1.5 eV": 31, "2 eV": 23, "3 eV": 11, "5 eV": 3.3}, "plasmonic_quality_−ε1/ε2_at_633_nm": 0.4, "colour_CIELAB": {"L*": 85, "a*": 0, "b*": -1, "C*": 1}, "sunlight_absorbed_by_an_opaque_piece_percent": 33, "daylight_through_a_10_nm_film_percent": 19, "width_of_hyperbolic_range_eV": 0.0, "absorption_of_a_small_sphere_in_water_um2_per_um3": {"400 to 700 nm": 14, "700 to 1350 nm": 4.1}, "mean_interband_ε2_from_800_to_2500_nm": 51}, "ground_state": {"method": "r²SCAN", "program": "dft", "energy_above_hull_meV_per_atom": 3, "magnetic_order": "none"}, "notes_on_the_results": {"notes": ["The free electrons' plasma energy is 3.30 eV (3.8 along b, 3.3 at 13° from a and 2.7 at 13° from c). The plasmon is given for light polarised in the direction in which the crystal conducts best. With the transitions between bands, the lowest plasmon lies at 9.47 eV, where that polarisation's ε₁ rises through zero and ε₂, with the free electrons' part, is 0.59.", "For light polarised in the direction in which the crystal conducts best, the ε₂ of the transitions between bands is already over 1 at 0.3 eV, the lowest energy that is looked at, so no onset is given. A clear window, in which it stays under 1 just above the plasmon, is looked for only where the plasmon lies under 5 eV.", "At 633 nm, depending on the polarisation, the reflectance runs from 61 to 68%, a contrast of 6 points by the unrounded values.", "The absorption of a small sphere of it in water has no strong, clear peak between 0.5 and 5 eV, but rises to 156 μm² per μm³ by 5 eV. The sphere's plasmon needs ε₁ near −3.5 and a small ε₂.", "From 0.32 eV to 1.07 eV, ε₁ is negative for one polarisation and positive for another. But to count as hyperbolic it has to be larger in size than ε₂ in both, and no such range is 0.05 eV wide. Within that stretch it comes nearest at 0.60 eV, where ε is −33 + 99i along b and 18 + 69i at 3° from c.", "The remaining notes are on the crystal's structure and ground state.", "Learned potentials relaxed some other structures of this formula and put them higher, and DFT didn't calculate them, so one may still be lower."]}, "run_times": {"this_property": ["r²SCAN single point with independent-particle optics (10 atoms, 192 k-points, 97 empty bands): 18 min on 16 vCPUs (AMD EPYC)."]}}